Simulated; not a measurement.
{"formula": "VPd3Pt", "space_group": "Cmcm", "property": "orbital make-up of the electronic states", "method": {"name": "r²SCAN, with Löwdin's projections of the states", "program": "our DFT code", "known_error": "In our tests on 61 crystals, our DFT code and VASP agreed within 0.05 eV on a centre and 1 point on a share nine times in ten, but another choice of orbitals often changes a share by 10 to 60% of itself, and typically moves a centre by 0.1 eV, or by 0.3 for an early metal's d and 0.7 for a metal's p."}, "notes": ["Our DFT code projects the states on free atoms' orbitals, made orthogonal by Löwdin's method, and our own script averages over energy, so counts and shares are approximate.", "A shell's centre is the mean energy of the middle 80% of its filled states, over all its element's atoms, and its marks are the means around their 10% and 90% points. Its count includes its share of the bonds, so a formally empty shell has one too.", "Energies are from the Fermi level, and states are counted down to −12 eV, or −17 for V 3d. A shell may have gaps between its marks, so its centre is a mean and needn't be a level. Weight in a distant band can pull a mark far out, and the centre too.", "Densities of states are of both spins, and are converged to about 5%, except beside narrow peaks and in dips. Those at the Fermi level are averaged over about 0.1 eV, so beside a steep edge they take in its tail.", "The rest of the states lies in shells that aren't named, such as most elements' outer s, or in no orbital, as between the atoms. Most metals' empty p shells aren't projected on, so their neighbours' counts and shares take in part of that weight.", "These states are calculated without spin–orbit coupling, which would split Pt 5d.", "The remaining notes are on the crystal's structure and ground state.", "r²SCAN can give a metal moments that are too large, or that the real one lacks, and can choose the wrong order."], "values": {"filled_shells": {"V 3d": {"electrons_per_atom": 3.7, "centre_eV": -2.08, "lower_mark_eV": -5.0, "upper_mark_eV": -0.3}, "Pd 4d": {"electrons_per_atom": 9.3, "centre_eV": -3.01, "lower_mark_eV": -5.1, "upper_mark_eV": -0.9}, "Pt 5d": {"electrons_per_atom": 9.0, "centre_eV": -3.49, "lower_mark_eV": -5.4, "upper_mark_eV": -0.9}}, "states_at_the_fermi_level_per_eV_per_atom": 0.86, "mean_states_per_eV_per_atom_in_ranges_from_the_fermi_level": {"−1.5 to 0 eV": 1.19, "−0.3 to 0 eV": 1.11, "0 to 0.3 eV": 0.8, "0 to 1.5 eV": 0.78}, "shares_at_the_fermi_level_percent": {"Pd 4d": 42, "V 3d": 34, "Pt 5d": 15, "the rest": 9}, "states_at_the_fermi_level_per_eV_per_atom_of_its_element": {"V 3d": 1.48, "Pd 4d": 0.6, "Pt 5d": 0.65}}, "structure": {"cell": {"a": 3.877, "b": 19.63, "c": 3.852}, "sites": [["V", "4c", 0, 0.1509, 0.25], ["Pd", "4c", 0, 0.551, 0.25], ["Pd", "4c", 0, 0.7505, 0.25], ["Pd", "4c", 0, 0.9466, 0.25], ["Pt", "4c", 0, 0.3507, 0.25]], "relaxed_in": "r²SCAN", "starting_structure": "a calculated one from the Alexandria database"}, "ground_state": {"method": "r²SCAN", "program": "our DFT code", "energy_above_hull_meV_per_atom": 15, "magnetic_order": "antiferromagnetic"}, "notes_on_the_results": {"notes": ["Within 1.5 eV of the Fermi level the density of states, per eV and atom and averaged over about 0.1 eV, is highest (1.55) at the lower end of that range. Within 1.5 eV of the Fermi level it is lowest (0.65) at +0.95 eV."]}, "run_times": {"this_property": ["Our DFT code, r²SCAN single point with density of states (20 atoms, 196 k-points, 1,008-point k-mesh for the density of states, spin-polarised): 3.9 min on 16 vCPUs (AMD EPYC)."]}}